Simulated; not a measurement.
{"formula": "Pr3Al4Si6", "space_group": "P-3m1", "property": "Raman spectrum", "method": {"name": "harmonic modes at Γ, from force constants by perturbation theory in r²SCAN", "program": "Our DFT code, with our own scripts for the modes and their symmetries", "known_error": "In our tests on 8 metals, half of 23 measured Raman lines were met within 2.1%, but three were 13 to 15% off."}, "notes": ["Only a few kinds of bond are examined in naming a mode's motion, so it may also stretch others.", "The lines' areas aren't calculated.", "The k-points can move a metal's low modes far: in our tests a denser mesh raised one by half in one metal, and made a large imaginary one real in another.", "Our tests of these vibrations against measurement had no crystal with a partly filled 4f shell in the core.", "The remaining notes are on the crystal's structure and ground state.", "Pr is calculated as trivalent, with its 4f electrons held in the core, so their moment and levels are left out. Its PAW file is pslibrary's, regenerated with an added f projector that was set by agreement with VASP."], "caution": "Some of these results are doubtful; see the notes after them.", "structure": {"cell": {"a": 4.184, "c": 18.192}, "sites": [["Pr", "1a", 0, 0, 0], ["Pr", "2c", 0, 0, 0.388], ["Al", "2d", "1/3", "2/3", 0.14], ["Al", "2d", "1/3", "2/3", 0.7566], ["Si", "2d", "1/3", "2/3", 0.2793], ["Si", "2d", "1/3", "2/3", 0.503], ["Si", "2d", "1/3", "2/3", 0.8961]], "relaxed_in": "r²SCAN", "starting_structure": "a calculated one from the Materials Project"}, "values": {"lines_allowed_by_symmetry": 12, "strongest_line_cm-1": null, "strongest_line_percent_of_area": null, "strongest_line_efficiency_1e-9_per_cm_per_sr": null, "total_efficiency_1e-9_per_cm_per_sr": null, "lines": [{"frequency_cm-1": 71, "symmetry": "Eg", "kinetic_energy_and_motion": "Pr 67%, Al 17%, Si 17%"}, {"frequency_cm-1": 106, "symmetry": "A1g", "kinetic_energy_and_motion": "Pr 67%, Al 19%"}, {"frequency_cm-1": 124, "symmetry": "Eg", "kinetic_energy_and_motion": "Al 45%, Si 34%, Pr 21%"}, {"frequency_cm-1": 151, "symmetry": "Eg", "kinetic_energy_and_motion": "Al 49%, Si 38%"}, {"frequency_cm-1": 161, "symmetry": "A1g", "kinetic_energy_and_motion": "Al 37%, Pr 32%, Si 31%"}, {"frequency_cm-1": 199, "symmetry": "A1g", "kinetic_energy_and_motion": "Si 99%"}, {"frequency_cm-1": 236, "symmetry": "A1g", "kinetic_energy_and_motion": "Al 73%, Si 27%"}, {"frequency_cm-1": 340, "symmetry": "A1g", "kinetic_energy_and_motion": "Si 70%, Al 29%; stretches Al–Si"}, {"frequency_cm-1": 344, "symmetry": "A1g", "kinetic_energy_and_motion": "Si 58%, Al 41%; stretches Al–Si"}, {"frequency_cm-1": 350, "symmetry": "Eg", "kinetic_energy_and_motion": "Si 100%; stretches Si–Si"}, {"frequency_cm-1": 374, "symmetry": "Eg", "kinetic_energy_and_motion": "Si 56%, Al 44%; stretches Al–Si"}, {"frequency_cm-1": 382, "symmetry": "Eg", "kinetic_energy_and_motion": "Si 55%, Al 44%; stretches Al–Si"}], "optical_modes_by_where_symmetry_allows_them": {"Raman": "6A1g + 6Eg", "infrared": "6A2u + 6Eu"}}, "ground_state": {"method": "r²SCAN", "program": "our DFT code", "energy_above_hull_meV_per_atom": 19, "magnetic_order_without_4f_moments": "none"}, "notes_on_the_results": {"notes": ["In r²SCAN the crystal has no gap, so any laser would be in resonance.", "A separate calculation of its harmonic spectrum, by frozen waves, found no imaginary mode at its own wavevectors."]}, "run_times": {"this_property": ["Our DFT code, r²SCAN DFPT Γ-point phonons with their ground state (13 atoms, 441 k-points): 8.8 min on 16 vCPUs (Intel Xeon)."]}}